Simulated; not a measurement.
{"formula": "C12H20OS4", "space_group": "P-1", "property": "band gap", "method": {"name": "HSE06, without phonons or spin–orbit coupling, but for the values that name the coupling", "program": "dft", "known_error": ""}, "notes": ["HSE06's band edges were sought on its k-mesh, at points where the ground state's bands lie at or near their edges, and where its own levels pointed to a narrower gap. So a place that symmetry doesn't fix is usually taken from those bands, and is only rough.", "Coordinates of k are in the reciprocal axes of the conventional cell."], "structure": {"cell": {"a": 7.906, "b": 8.961, "c": 11.453, "alpha": 70.6, "beta": 82.93, "gamma": 66.73}, "sites": [["C", "2i", 0.0107, 0.1747, 0.0834], ["C", "2i", 0.0235, 0.3052, 0.7374], ["C", "2i", 0.0596, 0.822, 0.7863], ["C", "2i", 0.0802, 0.6516, 0.7719], ["C", "2i", 0.09, 0.0389, 0.3058], ["C", "2i", 0.1414, 0.2096, 0.5507], ["C", "2i", 0.1911, 0.191, 0.6813], ["C", "2i", 0.2513, 0.8445, 0.7661], ["C", "2i", 0.2572, 0.0096, 0.7752], ["C", "2i", 0.3312, 0.9884, 0.8817], ["C", "2i", 0.3455, 0.2603, 0.6658], ["C", "2i", 0.3858, 0.698, 0.8701], ["H", "2i", 0.0286, 0.5655, 0.3278], ["H", "2i", 0.0307, 0.0539, 0.0695], ["H", "2i", 0.0548, 0.3573, 0.2133], ["H", "2i", 0.0507, 0.0362, 0.4009], ["H", "2i", 0.0364, 0.1607, 0.5486], ["H", "2i", 0.0888, 0.7412, 0.2418], ["H", "2i", 0.0622, 0.3122, 0.823], ["H", "2i", 0.0814, 0.7207, 0.9893], ["H", "2i", 0.1257, 0.9121, 0.2981], ["H", "2i", 0.0861, 0.346, 0.4995], ["H", "2i", 0.1235, 0.6468, 0.6786], ["H", "2i", 0.1433, 0.1894, 0.071], ["H", "2i", 0.176, 0.5391, 0.8376], ["H", "2i", 0.2142, 0.0684, 0.2868], ["H", "2i", 0.262, 0.1506, 0.5003], ["H", "2i", 0.3016, 0.3872, 0.597], ["H", "2i", 0.3459, 0.0874, 0.9092], ["H", "2i", 0.3419, 0.5909, 0.9093], ["H", "2i", 0.3768, 0.2725, 0.7515], ["H", "2i", 0.471, 0.1774, 0.6326], ["O", "2i", 0.4081, 0.2782, 0.9701], ["S", "2i", 0.3534, 0.8243, 0.6104], ["S", "2i", 0.3763, 0.3864, 0.1799], ["S", "2i", 0.3933, 0.7855, 0.9929], ["S", "2i", 0.4646, 0.4247, 0.3244]], "relaxed_in": "r²SCAN+rVV10", "starting_structure": "a measured one from the Crystallography Open Database"}, "values": {"band_gap_eV": 3.91, "gap_type": "indirect, but nearly direct", "valence_top_at": "zone-boundary point k = (0.5, 0.5, 0.5)", "conduction_bottom_at": "near k = (0.33, 0, 0)", "least_direct_gap_eV": 3.93, "least_direct_gap_at": "near k = (0.27, 0.07, 0)", "band_gap_with_spin_orbit_eV": 3.91}, "ground_state": {"method": "r²SCAN+rVV10", "program": "dft", "energy_above_hull_meV_per_atom": 139, "band_gap_eV": 2.94, "magnetic_order": "none"}, "notes_on_the_results": {"notes": ["Spin–orbit coupling doesn't change the gap in r²SCAN on this structure, and so is taken not to change HSE06's.", "The remaining notes are on the crystal's structure and ground state.", "Its volume ends 5% smaller than in the measured structure from which it began. The calculation leaves out thermal and zero-point expansion."]}, "run_times": {"this_property": ["HSE06 single point with band energies (74 atoms, 18 k-points, bands at 8 k-points): 55 s on 32 vCPUs (Intel Xeon).", "r²SCAN single point, 2 runs (74 atoms): 7 s (18 k-points) and 13 s (60 k-points) on 16 vCPUs (AMD EPYC).", "r²SCAN single point with band energies, 2 runs (74 atoms, 18 k-points): 13 s (bands at 53 k-points) and 26 s (bands at 94 k-points) on 16 vCPUs (AMD EPYC).", "r²SCAN+SOC single point with band energies (74 atoms, 18 k-points, with a search for the band edges over many further k-points): 33 s on 16 vCPUs (AMD EPYC).", "Together these used 54 vCPU-minutes.", "Of these, the runs added for a study of the band edges with spin–orbit coupling (methods run: r²SCAN, r²SCAN+SOC) used 25 vCPU-minutes.", "A calculation may also rest on runs that weren't added for it."]}}